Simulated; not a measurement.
{"material": "amorphous Hf₇₀La₂₃Si₇ oxynitride with 43% N", "nominal_atomic_percent": {"Hf": 27.44, "La": 9.01, "N": 26.15, "O": 34.66, "Si": 2.74}, "how_its_cells_were_made": "The learned potential PET-MAD-S 1.6 cooled 6 melts of about 100 atoms (starting temperature 4300 to 4500 K) at 95 to 99 K/ps, with its pressure corrected to DFT's, to 45% of their starting temperature, and then to 300 K in a few ps. VASP, in r²SCAN+rVV10 without spin, then relaxed each glass's atoms and volume at 0 K. Springs kept the hot anions from pairing. So fast a quench leaves more disorder than a real glass has, and the composition may really crystallise or unmix.", "cell": "Number 5 of 6. One cell's values scatter about the glass's.", "atoms_in_the_cell": {"Hf": 28, "La": 9, "N": 27, "O": 35, "Si": 3}, "structure": {"method": "A learned potential's quench, last relaxed in r²SCAN+rVV10 by our DFT code.", "cubic_cell_side_angstrom": 11.086, "positions_angstrom": {"Hf": [[7.84, 2.15, 5.62], [10.18, 5.1, 8.26], [10.62, 7.69, 1.85], [0.4, 7.26, 10.06], [2.23, 1.21, 9.42], [4.57, 6.29, 8.32], [0.8, 2.75, 0.64], [9.45, 3.03, 2.88], [10.58, 10.28, 0.09], [9.71, 7.94, 6.22], [4.15, 0.07, 0.75], [7.91, 7.52, 3.28], [1.56, 6.6, 6.93], [4.14, 3.52, 6.03], [8.36, 10.7, 7.29], [9.78, 5.56, 4.6], [8.7, 4.94, 0.32], [0.29, 9.76, 8.0], [2.36, 8.59, 1.47], [6.96, 5.44, 6.09], [4.07, 3.45, 0.26], [5.82, 9.04, 6.94], [9.78, 1.8, 9.05], [5.44, 1.23, 8.55], [6.13, 3.97, 3.38], [4.7, 7.12, 4.45], [6.95, 3.96, 8.95], [3.47, 9.21, 9.29]], "La": [[9.87, 10.91, 3.71], [8.22, 7.82, 9.52], [2.26, 9.33, 4.65], [5.25, 6.78, 0.73], [2.38, 1.49, 3.19], [7.24, 1.74, 0.68], [5.81, 11.07, 3.91], [2.14, 5.29, 3.27], [0.58, 2.31, 6.05]], "N": [[5.14, 5.0, 4.82], [3.36, 7.5, 2.84], [1.18, 6.92, 1.01], [10.85, 5.72, 6.27], [8.73, 10.86, 0.72], [9.79, 5.94, 10.1], [3.82, 1.82, 7.42], [6.53, 10.64, 8.2], [9.97, 8.4, 0.01], [7.98, 4.18, 4.53], [1.6, 0.34, 7.5], [2.52, 3.3, 4.87], [5.58, 2.65, 10.09], [1.4, 9.34, 9.79], [9.8, 10.7, 8.94], [3.95, 0.12, 9.76], [8.2, 5.14, 7.69], [3.88, 5.33, 10.08], [2.29, 3.2, 9.97], [7.55, 0.18, 5.42], [10.47, 7.76, 8.18], [1.15, 5.68, 8.91], [5.17, 9.04, 4.97], [8.52, 3.05, 10.03], [8.06, 6.91, 5.2], [10.2, 7.56, 3.97], [0.48, 9.56, 1.95]], "O": [[5.35, 8.04, 9.03], [0.25, 1.29, 10.34], [3.3, 10.39, 2.42], [7.14, 8.36, 0.61], [4.79, 1.83, 1.64], [9.15, 1.58, 7.16], [6.95, 5.55, 10.38], [7.91, 8.63, 7.17], [4.92, 4.6, 1.72], [1.0, 8.48, 6.34], [3.01, 4.8, 7.51], [7.82, 9.49, 2.87], [5.58, 7.01, 6.6], [11.08, 1.74, 2.23], [7.7, 3.8, 1.84], [10.0, 9.93, 6.17], [10.93, 4.4, 3.51], [10.95, 3.2, 8.21], [2.8, 6.7, 5.32], [0.9, 0.3, 4.53], [3.01, 7.55, 8.1], [6.11, 10.66, 1.31], [8.84, 6.33, 1.91], [3.92, 8.92, 0.18], [9.8, 2.14, 4.74], [5.52, 4.65, 7.57], [6.14, 6.71, 2.96], [3.89, 10.0, 7.3], [2.4, 1.15, 0.55], [3.47, 0.3, 5.18], [6.75, 2.44, 7.42], [10.25, 3.81, 1.01], [8.09, 1.5, 2.97], [2.32, 3.55, 1.67], [5.71, 2.41, 4.66]], "Si": [[3.19, 0.37, 6.79], [7.53, 9.81, 1.24], [2.49, 4.69, 9.18]]}}, "density": {"method": "The volume that VASP's r²SCAN+rVV10 gave after the learned potential's quench.", "known_error": "It was 4% from the measured density (root mean square) in 45 oxide glasses and dense films.", "g_per_cm3": 8.86}, "thermal_conductivity": {"method": "Calculated by the harmonic theory of Allen and Feldman, in r²SCAN+rVV10 without spin, by our plane-wave PAW DFT code. That relaxed the cell's atoms again at its volume, to 0.003 eV/Å, and found its force constants by perturbation theory, at 500 eV and Γ. They were interpolated to 4×4×4 wavevectors, with the long-ranged forces of the Born charges. A mode's diffusivity sums its couplings to the others by the heat flux, and we gave that sum's delta function a Gaussian's standard deviation of 1 meV, which is four spacings of the lower half of the modes. The modes have Bose–Einstein statistics, and the structure is frozen at every temperature. Anharmonicity, the long free paths of sound waves, any electrons' heat and a film's interfaces are left out.", "known_error": "It usually reads low, and it failed its check on films. For about 55 bulk oxide glasses at room temperature, it gave a median 0.8 of the measured value, and 0.65 to 1.1 for eight in ten. About a quarter of those were measured as diffusivities, which we multiplied by our own heat capacities. For 19 oxide and nitride films the median was 0.8 too, but that range was 0.5 to 1.6, and it predicted the changes between one laboratory's films no better than assuming none. In–Zn and In–Ga–Zn oxides read 0.45 to 0.75, and no oxide of Hf or Zr could be checked. Other temperatures are nearly unchecked, and the cold values can be much lower still, as Si₃N₄'s was at 100 K.", "at_300_k_w_per_m_k": 0.764, "along_x_y_and_z_at_300_k_w_per_m_k": [0.746, 0.73, 0.816], "by_temperature_w_per_m_k": {"100 K": 0.404, "150 K": 0.54, "200 K": 0.641, "250 K": 0.713, "300 K": 0.764, "400 K": 0.828, "500 K": 0.863, "600 K": 0.883}}, "dielectric_response": {"method": "Perturbation theory in r²SCAN+rVV10 by our DFT code, on a shifted 2×2×2 mesh, with the ions' part from the harmonic modes at Γ. One soft mode can dominate that part in a cell.", "known_error": "These weren't themselves checked against measurements. In 356 oxide cells both constants were a median 2% above those of a method in VASP, whose static constant erred by about 25% against measured oxides. That one was 1.6 to 1.8 times too high for five of nine films with much La or Zr, and only 0.4 to 0.6 of the four highest measured constants, those of Nb₂O₅, SrTa₂O₆, LaLuO₃ and a bismuth borate.", "electronic_dielectric_constant": 5.7, "static_dielectric_constant": 29.3, "mean_born_charges_e": {"Hf": 4.78, "La": 4.32, "N": -3.28, "O": -2.7, "Si": 3.38}}, "run_times": ["r²SCAN+rVV10 relaxation, perturbation theory with a field and Allen–Feldman sums in our DFT code (102 atoms): 947 s on 16 vCPUs (AMD EPYC)."]}